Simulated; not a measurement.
{"formula": "C6H12FeN8O8", "space_group": "P-1", "property": "electric field gradients and quadrupole couplings", "method": {"name": "r²SCAN+rVV10", "program": "dft", "known_error": "In our tests on 74 crystals, 83 quadrupole couplings of various elements lay typically 10% from the measured ones, and within 25% four times in five, though small ones can be far off."}, "notes": ["The gradients are for atoms at rest. Vzz is the tensor's principal value of largest size. A coupling is the size of eQVzz/h, for the isotope's tabulated quadrupole moment Q (Stone, IAEA, INDC(NDS)-0833, 2021). A site's number counts its element's sites in the structure's order.", "Our tests had no ²H, and no ¹⁴N in a molecule. Where water or a CH₃, NH₃ or NH₄ group turns, a measured coupling is an average, and can be far smaller.", "The remaining notes are on the crystal's structure and ground state.", "The gap in r²SCAN+rVV10 is typically 20 to 30% too narrow, by our tests."], "caution": "Some of these results are doubtful; see the notes after them.", "structure": {"cell": {"a": 6.52, "b": 6.706, "c": 8.409, "alpha": 109.97, "beta": 89.68, "gamma": 107.39}, "sites": [["Fe", "1a", 0, 0, 0], ["C", "2i", 0.1384, 0.6901, 0.1041], ["C", "2i", 0.1464, 0.4863, 0.1027], ["C", "2i", 0.1182, 0.2045, 0.3826], ["O", "2i", 0.3194, 0.6101, 0.5243], ["O", "2i", 0.3126, 0.0683, 0.9848], ["O", "2i", 0.3615, 0.5623, 0.7654], ["O", "2i", 0.4199, 0.068, 0.6873], ["N", "2i", 0.0072, 0.2929, -0.0015], ["N", "2i", 0.0575, 0.1221, 0.2381], ["N", "2i", 0.1782, 0.2709, 0.5456], ["N", "2i", 0.2906, 0.4911, 0.6139], ["H", "2i", 0.2532, 0.8417, 0.189], ["H", "2i", 0.266, 0.4804, 0.188], ["H", "2i", 0.3584, 0.0798, 0.8732], ["H", "2i", 0.3258, 0.1246, 0.6366], ["H", "2i", 0.3837, 0.9087, 0.6206], ["H", "2i", 0.4157, 0.1856, 0.0767]], "relaxed_in": "r²SCAN+rVV10", "starting_structure": "a measured one from the Crystallography Open Database"}, "values": {"sites": {"Fe": {"Vzz_1e21_V_per_m2": 4.96, "asymmetry": 0.29}, "C1": {"Vzz_1e21_V_per_m2": -2.97, "asymmetry": 0.99}, "C2": {"Vzz_1e21_V_per_m2": -2.76, "asymmetry": 1.0}, "C3": {"Vzz_1e21_V_per_m2": -2.37, "asymmetry": 0.02}, "O1": {"Vzz_1e21_V_per_m2": 21.4, "asymmetry": 0.83, "isotope": "17O", "quadrupole_coupling_size_MHz": 13.2, "highest_NQR_line_MHz": 3.59}, "O2": {"Vzz_1e21_V_per_m2": -14.1, "asymmetry": 0.59, "isotope": "17O", "quadrupole_coupling_size_MHz": 8.73, "highest_NQR_line_MHz": 2.47}, "O3": {"Vzz_1e21_V_per_m2": 21.0, "asymmetry": 0.95, "isotope": "17O", "quadrupole_coupling_size_MHz": 13.0, "highest_NQR_line_MHz": 3.46}, "O4": {"Vzz_1e21_V_per_m2": -13.2, "asymmetry": 0.84, "isotope": "17O", "quadrupole_coupling_size_MHz": 8.17, "highest_NQR_line_MHz": 2.22}, "N1": {"Vzz_1e21_V_per_m2": -5.92, "asymmetry": 0.35, "Vzz_axis": "along b", "isotope": "14N", "quadrupole_coupling_size_MHz": 2.93, "highest_NQR_line_MHz": 2.45}, "N2": {"Vzz_1e21_V_per_m2": 2.68, "asymmetry": 0.99, "isotope": "14N", "quadrupole_coupling_size_MHz": 1.32, "highest_NQR_line_MHz": 1.32}, "N3": {"Vzz_1e21_V_per_m2": 10.2, "asymmetry": 0.12, "Vzz_axis": "at 44° to its shortest bond (to C)", "isotope": "14N", "quadrupole_coupling_size_MHz": 5.06, "highest_NQR_line_MHz": 3.95}, "N4": {"Vzz_1e21_V_per_m2": -1.15, "asymmetry": 0.77, "Vzz_axis": "at 89° to its shortest bond (to O)", "isotope": "14N", "quadrupole_coupling_size_MHz": 0.569, "highest_NQR_line_MHz": 0.535}, "H1": {"Vzz_1e21_V_per_m2": 2.85, "asymmetry": 0.06, "isotope": "2H", "quadrupole_coupling_size_MHz": 0.197, "highest_NQR_line_MHz": 0.151}, "H2": {"Vzz_1e21_V_per_m2": 2.81, "asymmetry": 0.08, "isotope": "2H", "quadrupole_coupling_size_MHz": 0.194, "highest_NQR_line_MHz": 0.15}, "H3": {"Vzz_1e21_V_per_m2": 2.49, "asymmetry": 0.16, "isotope": "2H", "quadrupole_coupling_size_MHz": 0.172, "highest_NQR_line_MHz": 0.136}, "H4": {"Vzz_1e21_V_per_m2": 3.62, "asymmetry": 0.12, "isotope": "2H", "quadrupole_coupling_size_MHz": 0.25, "highest_NQR_line_MHz": 0.195}, "H5": {"Vzz_1e21_V_per_m2": 3.61, "asymmetry": 0.12, "isotope": "2H", "quadrupole_coupling_size_MHz": 0.25, "highest_NQR_line_MHz": 0.194}, "H6": {"Vzz_1e21_V_per_m2": 3.85, "asymmetry": 0.12, "isotope": "2H", "quadrupole_coupling_size_MHz": 0.266, "highest_NQR_line_MHz": 0.207}}}, "ground_state": {"method": "r²SCAN+rVV10", "program": "dft", "energy_above_hull_meV_per_atom": 387, "magnetic_order": "none"}, "notes_on_the_results": {"notes": ["By Löwdin's projections, N1's p orbital along the axis of Vzz holds 1.48 electrons, and the two across it 1.19 each on average; N2's p orbital along the axis of Vzz holds 1.21 electrons, and the two across it 1.35 each on average; N3's p orbital along the axis of Vzz holds 0.98 electrons, and the two across it 1.46 each on average. These counts move charge from anions to cations, so they compare only between sites with like neighbours, and to about 0.03 electron. In our tests such counts followed large changes of a gradient, but not always those of about 10%.", "Where the asymmetry is near 1, Vzz's sign and axis say little.", "The remaining notes are on the crystal's structure and ground state.", "Its volume ends 12% smaller and its cell's b ends 7% shorter than in the measured structure from which it began. The calculation leaves out thermal and zero-point expansion.", "An atom of Fe has a shortest bond of 1.88 Å, against 2.08 in the starting structure. So it may have ended in a lower spin state than the real crystal's, and then the structure, moments and gap aren't the real one's."]}, "run_times": {"this_property": ["r²SCAN+rVV10 single point with electric field gradients (35 atoms, 120 k-points): 20 s on 16 vCPUs (AMD EPYC).", "r²SCAN+rVV10 single point (35 atoms, 120 k-points): 24 s on 16 vCPUs (AMD EPYC).", "Together these used 12 vCPU-minutes."]}}